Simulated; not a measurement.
{"formula": "ScHf2Rh2", "space_group": "Cmcm", "property": "orbital make-up of the electronic states", "method": {"name": "r²SCAN, with Löwdin's projections of the states", "program": "our DFT code", "known_error": "In our tests on 61 crystals, our DFT code and VASP agreed within 0.05 eV on a centre and 1 point on a share nine times in ten, but another choice of orbitals often changes a share by 10 to 60% of itself, and typically moves a centre by 0.1 eV, or by 0.3 for an early metal's d and 0.7 for a metal's p."}, "notes": ["Our DFT code projects the states on free atoms' orbitals, made orthogonal by Löwdin's method, and our own script averages over energy, so counts and shares are approximate.", "A shell's centre is the mean energy of the middle 80% of its filled states, over all its element's atoms, and its marks are the means around their 10% and 90% points. Its count includes its share of the bonds, so a formally empty shell has one too.", "Energies are from the Fermi level, and states are counted down to −12 eV, or −17 for Sc 3d and Hf 5d. A shell may have gaps between its marks, so its centre is a mean and needn't be a level. Weight in a distant band can pull a mark far out, and the centre too.", "Densities of states are of both spins, and are converged to about 5%, except beside narrow peaks and in dips. Those at the Fermi level are averaged over about 0.1 eV, so beside a steep edge they take in its tail.", "The rest of the states lies in shells that aren't named, such as most elements' outer s, or in no orbital, as between the atoms. Most metals' empty p shells aren't projected on, so their neighbours' counts and shares take in part of that weight.", "The d shell of Sc is wide enough to take in part of the neighbours' states, so its weight in the filled states and at the Fermi level can be too high.", "These states are calculated without spin–orbit coupling, which would split Hf 5d."], "structure": {"cell": {"a": 3.323, "b": 23.248, "c": 4.67}, "sites": [["Sc", "4c", 0, 0.1447, 0.25], ["Hf", "4c", 0, 0.762, 0.25], ["Hf", "4c", 0, 0.9511, 0.25], ["Rh", "4c", 0, 0.3577, 0.25], ["Rh", "4c", 0, 0.5455, 0.25]], "relaxed_in": "r²SCAN", "starting_structure": "a calculated one from the Alexandria database"}, "values": {"filled_shells": {"Sc 3d": {"electrons_per_atom": 1.7, "centre_eV": -2.37, "lower_mark_eV": -4.3, "upper_mark_eV": -0.4}, "Hf 5d": {"electrons_per_atom": 3.0, "centre_eV": -2.63, "lower_mark_eV": -4.6, "upper_mark_eV": -0.6}, "Rh 4d": {"electrons_per_atom": 8.3, "centre_eV": -3.27, "lower_mark_eV": -4.5, "upper_mark_eV": -1.9}}, "states_at_the_fermi_level_per_eV_per_atom": 0.63, "mean_states_per_eV_per_atom_in_ranges_from_the_fermi_level": {"−1.5 to 0 eV": 0.51, "−0.3 to 0 eV": 0.57, "0 to 0.3 eV": 0.73, "0 to 1.5 eV": 1.06}, "shares_at_the_fermi_level_percent": {"Hf 5d": 42, "Rh 4d": 26, "Sc 3d": 16, "the rest": 16}, "states_at_the_fermi_level_per_eV_per_atom_of_its_element": {"Sc 3d": 0.5, "Hf 5d": 0.66, "Rh 4d": 0.4}}, "ground_state": {"method": "r²SCAN", "program": "our DFT code", "energy_above_hull_meV_per_atom": 57, "magnetic_order": "none"}, "notes_on_the_results": {"notes": ["Within 1.5 eV of the Fermi level the density of states, per eV and atom and averaged over about 0.1 eV, is highest (1.41) at +1.20 eV. Within 1.5 eV of the Fermi level it is lowest (0.45) at −0.80 eV."]}, "run_times": {"this_property": ["Our DFT code, r²SCAN single point with density of states (10 atoms, 968 k-points, 5,600-point k-mesh for the density of states): 2.3 min on 16 vCPUs (AMD EPYC)."]}}